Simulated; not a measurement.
{"formula": "Sr2MnPt4Sn3", "space_group": "P-4m2", "property": "magnetic ground state among collinear orders", "method": {"name": "r²SCAN", "program": "dft", "known_error": "On metals of V to Ni other than oxides and halides in our tests, it told rightly whether a magnet has a net moment or is an antiferromagnet in 82 of 96, made strong magnets' net moments 14% too large on average, and gave moments to 13 of 22 that have no magnetic order. Its competing phases and elements may have used any of our builds. Put on one zero, their energies agreed within 0.13 meV per atom in nine of ten, but about one magnetic run in fifty ended in another state."}, "notes": ["The moments are spins alone, and a site's is that within a sphere whose radius is about 0.4 of its atom's shortest bond.", "The values with spin–orbit coupling rest on a further run, with no atom moved and the spins started along c. All the others leave it out.", "Plain r²SCAN's moments in the antiferromagnetic metals that we tested were about right where the measured ones are large, but 1 to 2 μB too high where those are about 2 μB or less. Plain r²SCAN also gives moments, small or large, to many metals that have no magnetic order."], "caution": "Some of these results are doubtful; see the notes after them.", "structure": {"cell": {"a": 4.617, "c": 10.61}, "sites": [["Sr", "2g", 0, 0.5, 0.254], ["Mn", "1a", 0, 0, 0], ["Pt", "1c", 0.5, 0.5, 0.5], ["Pt", "1d", 0, 0, 0.5], ["Pt", "2g", 0, 0.5, 0.8755], ["Sn", "1b", 0.5, 0.5, 0], ["Sn", "2g", 0, 0.5, 0.6268]], "relaxed_in": "r²SCAN", "starting_structure": "a calculated one from the Alexandria database"}, "values": {"magnetic_order": "antiferromagnetic", "kind_of_order_is_decided_in_this_method": true, "net_moment_μB_per_formula_unit": 0.0, "site_moments_μB": {"Mn": [4.15, -4.15]}, "with_spin_orbit": {"sizes_of_spin_moments_μB": {"Mn": 4.14}}, "without_it_on_the_same_k_points": {"sizes_of_spin_moments_μB": {"Mn": 4.15}}, "list_of_orders": [{"order": "the ground state's order (spins opposed in all of the Mn–Mn pairs at 4.56 Å and all at 10.85 Å)", "energy_meV_per_magnetic_atom": -113}, {"order": "spins opposed in all of the Mn–Mn pairs at 4.56 Å and none at 10.85 Å", "energy_meV_per_magnetic_atom": -70}, {"order": "spins opposed in half of the Mn–Mn pairs at 4.56 Å and none at 10.85 Å", "energy_meV_per_magnetic_atom": -41}, {"order": "spins opposed in half of the Mn–Mn pairs at 4.56 Å and all at 10.85 Å", "energy_meV_per_magnetic_atom": -41}, {"order": "parallel spins", "energy_meV_per_magnetic_atom": 0}]}, "ground_state": {"method": "r²SCAN", "program": "dft", "energy_above_hull_meV_per_atom": 43}, "notes_on_the_results": {"notes": ["By their coarse meshes of k-points, the list's energies can be several meV off.", "Spins are opposed in all of the Mn–Mn pairs at 4.62 Å and in none at 6.53 Å. The spins form alternating (111) layers, 3.1 Å apart.", "This is the lowest state found from six collinear starts. The list's distances and energies, per Mn, are from rougher runs with fewer k-points, on the structure relaxed from parallel spins. With the two compared states relaxed and with the full k-points, this state lies 127 meV per Mn below parallel spins. The list leaves out further states, from +7.1 up."]}}